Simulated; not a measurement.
{"formula": "LaHPo", "space_group": "P-6m2", "property": "point defect", "of": {"defect": "Po vacancy"}, "method": {"name": "r²SCAN supercell at one k-point, searched from several starting structures in PBEsol, corrected for its size, and set against HSE06's band edges", "program": "VASP 6.6.1, with our DFT code for the band edges and the permittivity, and pydefect 0.10.1 for the correction", "known_error": "Seven anion vacancies' levels were 0.6 eV from measured ones on average; formation energies were 0.5 eV off for Schottky and Frenkel pairs, nearly all in halides, and a like calculation of neutral oxygen vacancies was 0.8 eV off."}, "notes": ["Charges from +2 to 0 were calculated, in a supercell of 48 atoms whose images lie 11.4 Å apart. There, at one mean-value k-point, away from Γ, VASP relaxed five defect structures with PBEsol, and then, with r²SCAN, the best at each charge that the defect held. A relaxation stops, often at its first step in the second functional, once it is predicted to gain under 4 meV more in the first or 8 meV in the second, and that gain is counted. One that runs out of steps may have up to 50 meV left. The size correction (after Kumagai and Oba) uses a static permittivity of 14.4 to 16.9 by axis.", "The remaining notes are on the crystal's structure and ground state.", "Nearly all the compounds of Po from which the hull is built are copies of like elements' compounds, so a missing competing phase is likelier than usual.", "Without spin–orbit coupling, the gap in r²SCAN of a compound of Pb, Bi or Po can be far wider than the real one, as it is in PbTe and Bi₂Te₃.", "With spin–orbit coupling a gap in r²SCAN is usually too narrow, so it needn't be nearer the real one than the gap without."], "caution": "Some of these results are doubtful; see the notes after them.", "structure": {"cell": {"a": 4.294, "c": 4.568}, "sites": [["La", "1a", 0, 0, 0], ["H", "1c", "1/3", "2/3", 0], ["Po", "1f", "2/3", "1/3", 0.5]], "relaxed_in": "r²SCAN", "starting_structure": "a guess, made by putting other elements into another crystal's structure, with its cell estimated from like compounds, by learned potentials and a fit to DFT's volumes"}, "values": {"host_band_gap_eV": 2.23, "stable_charges": [2, 1, 0], "further_charges_may_be_stable": true, "transition_levels": [{"charges": "+2/+1", "above_valence_band_eV": 1.02, "below_conduction_band_eV": 1.21}, {"charges": "+1/0", "above_valence_band_eV": 1.79, "below_conduction_band_eV": 0.44}], "formation_energy_with_fermi_level_at_valence_band_top_eV": {"+2": -1.5, "+1": -0.48, "0": 1.31}, "formation_energy_with_fermi_level_in_mid_gap_eV": 0.64, "growth_for_these_energies": {"favours_the_defect": "most", "chemical_potentials_from_elements_at_0_K_eV": {"Po": -2.58}, "in_equilibrium_with": ["solid LaH₂ from the Materials Project", "solid LaPo (structure by analogy)"]}, "opposite_growth": {"chemical_potentials_from_elements_at_0_K_eV": {"Po": -1.5}, "in_equilibrium_with": ["H₂ gas at 1000 K and 1 bar", "solid La₂Po₃ (structure by analogy)"], "adds_to_formation_energy_eV": 1.08}, "unpaired_electrons": {"+2": 0, "+1": 1, "0": 0}, "capture_of_a_carrier": {"charge_before": 2, "captures": "electron", "zero_phonon_line_eV": 1.21, "relaxation_energy_eV": 0.22, "mean_phonon_energy_meV": 41, "huang_rhys_factor": 5.3, "classical_barrier_to_nonradiative_capture_eV": 1.14, "emission_peak_if_radiative_eV": 0.99, "emission_width_at_300_K_eV": 0.27}}, "ground_state": {"method": "r²SCAN", "program": "our DFT code", "energy_above_hull_meV_per_atom": 0, "magnetic_order": "none"}, "notes_on_the_results": {"notes": ["Aligned by the mean electrostatic potential, HSE06's valence-band top lies 0.19 eV below r²SCAN's, and its conduction-band bottom 0.09 eV above r²SCAN's, whose gap is 1.95 eV with the supercell's settings. These values leave out spin–orbit coupling, which narrows the ground state's gap by 0.59 eV. Unless it is said below, a deep level stays put while those edges move, so its depth changes by that edge's shift.", "At a charge of +2, its 6 nearest La (at first 3.37 Å away) move about 0.1 Å outwards, and its 6 nearest H (at first 3.37 Å away) move about 0.1 Å inwards. At a charge of +1, with one unpaired electron and 83% of the atoms' spin on six La, its 6 nearest La (at first 3.37 Å away) move about 0.05 Å outwards, and its 6 nearest H (at first 3.37 Å away) move about 0.05 Å inwards. At a charge of 0, its 6 nearest La (at first 3.37 Å away) move by under 0.05 Å on average, and its 6 nearest H (at first 3.37 Å away) move about 0.05 Å inwards.", "At a charge of +2 the defect can capture an electron from the conduction-band bottom, which frees 1.21 eV. The atoms then move, by 2.5 amu^½ Å in mass-weighted distance, and give 0.22 eV to phonons, so the emission peaks at 0.99 eV. Of that relaxation, 0.08 eV is the correction for the cell's size, mostly for the ions' polarisation beyond it. The motion and its forces are only those within the cell. By the forces that set off that motion, the phonons' mean energy is 41 meV, and so the Huang–Rhys factor is 5.3. That makes the band 0.22 eV wide at half its height in the cold, and 0.27 eV at 300 K. The two states' parabolas cross 1.1 eV up, which is the classical barrier to capture without light. Any error in HSE06's gap passes into these energies. Stiff modes rule the phonons' mean energy, so the Huang–Rhys factor is a lower bound. In our tests in GaN, this method's emission peaks were 0.15 to 0.9 eV too low.", "Much of the conduction-band bottom lies on La, whose 4f levels r²SCAN misplaces, so the defect's levels are less sure than usual. No run was made at a negative charge, since the search stops where PBEsol shows no level of the defect's own for more electrons, so such a state isn't ruled out.", "H₂ is taken as no richer than at 1000 K and 1 bar, and all else is at 0 K. With the Fermi level less than 0.75 eV above the valence-band top its energy is below zero, so it would form until it had pushed the Fermi level back."]}, "run_times": {"this_property": ["Our DFT code, r²SCAN single point (3 atoms, 135 k-points): 2 s on 4 vCPUs (Intel Xeon).", "Our DFT code, HSE06 single point with band energies (3 atoms, 135 k-points, bands at 4 k-points): 14 s on 16 vCPUs (AMD EPYC).", "Our DFT code, r²SCAN single point with band energies (3 atoms, 7×7×7 k-mesh, bands at 4 k-points): 3 s on 4 vCPUs (AMD EPYC).", "Our DFT code, r²SCAN DFPT Γ-point phonons, permittivity and Born charges with their ground state (3 atoms, 294 k-points, 384-point k-mesh for the field's response in a reduced basis, 1,440-point k-mesh for the sum of the electric susceptibility): 73 s on 4 vCPUs (AMD EPYC).", "pydefect, finite-size charge corrections, 7 runs: 2 to 3 s each on 4 vCPUs (AMD EPYC), summing to 16 s.", "Its runs, timed or not, include those on the perfect crystal, and any on an element, but not those behind its hull of competing phases."]}}